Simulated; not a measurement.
{"formula": "Rb2NaMnO4", "space_group": "P2_1/m", "property": "relaxed structure and formation energy", "method": {"name": "r²SCAN+U (U = 1.7 eV on Mn)", "program": "dft", "known_error": "On oxides and halides with a U in our tests, it missed measured formation enthalpies by 0.03 eV per atom and volumes by 1% on average. Its competing phases and elements may have used one too. Put on one zero, their energies agreed within 0.13 meV per atom in nine of ten, but about one magnetic run in fifty ended in another state."}, "notes": ["The hull is built from a list of measured and predicted phases of these elements, in the same method. Most of those were relaxed by a learned potential and then loosely by DFT, which in a few left the potential's cell as it was.", "The energies of the metals with a U, and of O₂, F₂ and Cl₂, each have a shift that is fitted to measured formation enthalpies.", "A label such as Rb1 counts that element's sites, in the structure's order.", "The formation energy is relative to bcc Rb, bcc Na, Mn's fitted energy and O₂'s fitted energy.", "Our list of phases has no other structure of this formula, so none was compared.", "In our tests on oxides, the gap in r²SCAN with a U missed measured ones by 0.5 eV on average, and was about as often too wide as too narrow.", "r²SCAN+U can choose the wrong magnetic order, or give one to a crystal that really has none."], "caution": "Some of these results are doubtful; see the notes after them.", "structure": {"cell": {"a": 5.903, "b": 5.963, "c": 7.869, "beta": 92.45}, "sites": [["Rb", "2e", 0.1298, 0.25, 0.1749], ["Rb", "2e", 0.6953, 0.25, 0.489], ["Na", "2e", 0.6205, 0.25, 0.9702], ["Mn", "2e", 0.2015, 0.25, 0.7446], ["O", "2e", 0.2002, 0.25, 0.5307], ["O", "2e", 0.9338, 0.25, 0.8145], ["O", "4f", 0.3423, 0.0218, 0.8242]], "relaxed_in": "r²SCAN+U (U = 1.7 eV on Mn)", "before_relaxation": {"source": "a measured one from the Crystallography Open Database", "space_group": "P2_1/m", "cell": {"a": 5.908, "b": 5.982, "c": 7.95, "beta": 92.22}, "sites": [["Rb", "2e", 0.1456, 0.25, 0.18], ["Rb", "2e", 0.7002, 0.25, 0.4952], ["Na", "2e", 0.6332, 0.25, 0.9741], ["Mn", "2e", 0.2129, 0.25, 0.7445], ["O", "2e", 0.2017, 0.25, 0.5319], ["O", "2e", 0.9476, 0.25, 0.8207], ["O", "4f", 0.3598, 0.0223, 0.8187]]}}, "values": {"formation_energy_eV_per_atom": -1.816, "energy_above_hull_meV_per_atom": 0, "band_gap_eV": 2.22, "gap_is_direct": false, "least_direct_gap_eV": 2.25, "density_g_per_cm3": 3.75, "volume_Å3_per_atom": 17.3, "magnetic_order": "ferromagnetic", "kind_of_order_is_decided_in_this_method": false, "net_moment_μB_per_formula_unit": 2.0, "dimensions_of_bonding": 3, "is_polar": false, "nearest_neighbours_Å": {"Mn–O": 1.68, "Na–O": 2.26, "Rb–O": 2.81}, "neighbours": {"Rb1": "10 O at 2.81 to 3.51 Å, 2 Na at 3.35 and 3.37 Å and 1 Mn at 3.43 Å", "Rb2": "7 O at 2.87 to 3.05 Å [2 more O at 3.69 Å]", "Na": "5 O (1 at 2.26, 2 at 2.29 and 2 at 2.39 Å) [NaO₅ square pyramid]", "Mn": "4 O (1 at 1.68 and 3 at 1.70 Å) [MnO₄ tetrahedron]", "O1": "1 Mn at 1.68 Å and 5 Rb at 2.81 to 3.05 Å", "O2": "1 Mn at 1.70 Å, 1 Na at 2.26 Å and 4 Rb (1 at 2.87, 2 at 3.01 and 1 at 3.02 Å)", "O3": "1 Mn at 1.70 Å, 2 Na at 2.29 and 2.39 Å and 4 Rb at 2.95 to 3.51 Å"}, "shortest_distances_of_other_pairs_Å": {"Na–Mn": 2.98, "Na–Na": 3.35, "Rb–Rb": 3.64}, "lowest_mixture_of_other_formulas": [{"formula": "Rb3MnO4", "space_group": "Pnma", "share_of_atoms": 0.667, "formation_energy_eV_per_atom": -1.792, "structure_is_by_analogy": true}, {"formula": "Na2MnO3", "space_group": "C2/m", "share_of_atoms": 0.25, "formation_energy_eV_per_atom": -1.938, "structure_is_from": "the Materials Project"}, {"formula": "Na2O2", "space_group": "P-62m", "share_of_atoms": 0.083, "formation_energy_eV_per_atom": -1.27, "structure_is_from": "the Materials Project"}], "energy_above_that_mixture_meV_per_atom": -31}, "measured": ["Measured at an unlisted temperature: a = 5.908 Å, b = 5.982 Å, c = 7.950 Å and β = 92.22° (Möller and Kerp, Acta Crystallographica E, 2005; COD 2206577). The relaxed volume is 1.4% smaller. In the measured cell, the relaxed fractional coordinates put every atom within 0.12 Å of its measured place.", "Measured: volume 17.55 Å³/atom (293 K, diffraction)."], "notes_on_the_results": {"notes": ["DFT reaches this structure both by itself and after a learned potential has taken the relaxation's first steps. No distortion of lower symmetry was looked for, except any that an order of spins or orbitals brings, so the crystal may be unstable against one.", "Another state ties with parallel spins, which are shown by convention.", "The lowest orders that were compared lie within 1 meV per magnetic atom of each other, so in this method the crystal would order only below about 10 K, if at all, unless other pairs of spins couple more strongly.", "Through its 5 O, Na shares edges with 2 Na and 1 Mn, and corners with 3 Mn. Through its 4 O, Mn shares an edge with 1 Na, and corners with 3 Na. That count leaves out Rb.", "The relaxed crystal is itself among the listed phases, one from the Materials Project, and the Materials Project or the COD lists a sample in its space group.", "The magnetic order is undecided, since the lowest states are too close to rank with confidence.", "The gap depends on the order: in r²SCAN+U and on the same k-points, another state, with opposed spins and no net moment, has a gap that is 0.18 eV wider.", "Occupations of the d shells' natural orbitals, out of 1 for each spin, with U = 1.7 eV on Mn: Mn, majority 0.99 × 2, 0.49, 0.48 × 2 and minority 0.39 × 3, 0.26 × 2.", "The electrons with a U may settle in several states, and this is the lowest that a search found in this cell.", "The band gap is indirect, from Γ to a point near k = (0.34, 0, −0.46). Both edges of the gap belong to the majority spin. The least direct gap within one spin lies at a point near k = (0.19, 0, 0.39). Here k is in the reciprocal axes of the conventional cell."]}, "run_times": {"relaxation_and_ground_state": ["r²SCAN+U single point, 11 runs (16 atoms): from 9 s (36 k-points, light settings) to 21 s (36 k-points, spin-polarised) on 4 vCPUs (AMD EPYC), summing to 2.9 min.", "r²SCAN+U single point, 11 runs (spin-polarised): from 10 s (32 atoms, 18 k-points, light settings) to 38 s (32 atoms, 80 k-points) on 16 vCPUs (AMD EPYC), summing to 2.8 min.", "r²SCAN+U search for the lowest filling of the orbitals, 3 runs (16 atoms, spin-polarised, light settings): from 13 s (8 k-points) to 20 s (12 k-points) on 4 vCPUs, summing to 47 s.", "r²SCAN+U relaxation, 3 runs (16 atoms, spin-polarised): from 10 s (24 k-points, 4 steps) to 14 s (36 k-points, 5 steps) on 16 vCPUs (AMD EPYC), summing to 35 s.", "r²SCAN+U single point with band energies, 3 runs (16 atoms, 160 k-points, spin-polarised): from 19 s (bands at 10 k-points) to 35 s (bands at 97 k-points) on 16 vCPUs (AMD EPYC), summing to 81 s.", "Together these used 90 vCPU-minutes."]}}